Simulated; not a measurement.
{"formula": "BaZn5", "space_group": "P6/mmm", "property": "electric field gradients and quadrupole couplings", "method": {"name": "r²SCAN", "program": "dft", "known_error": "In our tests on 74 crystals, 83 quadrupole couplings of various elements lay typically 10% from the measured ones, and within 25% four times in five, though small ones can be far off."}, "notes": ["The gradients are for atoms at rest. Vzz is the tensor's principal value of largest size. A coupling is the size of eQVzz/h, for the isotope's tabulated quadrupole moment Q (Stone, IAEA, INDC(NDS)-0833, 2021). A site's number counts its element's sites in the structure's order."], "caution": "Some of these results are doubtful; see the notes after them.", "values": {"sites": {"Ba": {"Vzz_1e21_V_per_m2": 2.84, "asymmetry": 0.0, "isotope": "137Ba", "quadrupole_coupling_size_MHz": 16.2, "highest_NQR_line_MHz": 8.11}, "Zn1": {"Vzz_1e21_V_per_m2": -4.31, "asymmetry": 0.0, "Vzz_axis": "along c", "isotope": "67Zn", "quadrupole_coupling_size_MHz": 12.7, "highest_NQR_line_MHz": 3.81}, "Zn2": {"Vzz_1e21_V_per_m2": -2.44, "asymmetry": 0.34, "Vzz_axis": "along c", "isotope": "67Zn", "quadrupole_coupling_size_MHz": 7.19, "highest_NQR_line_MHz": 2.11}}}, "structure": {"cell": {"a": 5.668, "c": 4.24}, "sites": [["Ba", "1a", 0, 0, 0], ["Zn", "2c", "1/3", "2/3", 0], ["Zn", "3g", 0.5, 0, 0.5]], "relaxed_in": "r²SCAN", "starting_structure": "a calculated one from the Alexandria database"}, "ground_state": {"method": "r²SCAN", "program": "dft", "energy_above_hull_meV_per_atom": 80, "magnetic_order": "none"}, "notes_on_the_results": {"notes": ["At Ba, a coarser mesh of k-points may change the gradient by up to a quarter, or by 0.04 × 10²¹ V/m² where it is small.", "The remaining notes are on the crystal's structure and ground state.", "The crystal lies 80 meV per atom above another structure of this formula, one from the Materials Project in space group Cmcm."]}, "run_times": {"this_property": ["r²SCAN single point with electric field gradients (6 atoms, 4,275 k-points): 15 s on 16 vCPUs (Intel Xeon).", "r²SCAN single point with electric field gradients (6 atoms, 1,815 k-points): 25 s on 4 vCPUs (Intel Xeon).", "Together these used 5.7 vCPU-minutes."]}}